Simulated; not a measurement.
{"formula": "Ca2YScTe4", "space_group": "P2/m", "property": "electric field gradients and quadrupole couplings", "method": {"name": "r²SCAN+rVV10", "program": "dft", "known_error": "In our tests on 74 crystals, 83 quadrupole couplings of various elements lay typically 10% from the measured ones, and within 25% four times in five, though small ones can be far off."}, "notes": ["The gradients are for atoms at rest. Vzz is the tensor's principal value of largest size. A coupling is the size of eQVzz/h, for the isotope's tabulated quadrupole moment Q (Stone, IAEA, INDC(NDS)-0833, 2021). A site's number counts its element's sites in the structure's order.", "Spin–orbit coupling is left out, which can move the gradients at and beside Te. In our tests it moved some heavy elements' by next to nothing, and Bi's in Bi₂Se₃ by over half."], "caution": "Some of these results are doubtful; see the notes after them.", "structure": {"cell": {"a": 7.485, "b": 4.321, "c": 7.621, "beta": 109.06}, "sites": [["Ca", "1a", 0, 0, 0], ["Ca", "1e", 0.5, 0.5, 0], ["Y", "1f", 0, 0.5, 0.5], ["Sc", "1g", 0.5, 0, 0.5], ["Te", "2m", 0.2543, 0, 0.7421], ["Te", "2n", 0.2608, 0.5, 0.2629]], "relaxed_in": "r²SCAN+rVV10", "starting_structure": "a calculated one from the Alexandria database"}, "values": {"sites": {"Ca1": {"Vzz_1e21_V_per_m2": -0.07, "asymmetry": 0.19, "isotope": "43Ca", "quadrupole_coupling_size_MHz": 0.068, "highest_NQR_line_MHz": 0.015}, "Ca2": {"Vzz_1e21_V_per_m2": -0.08, "asymmetry": 0.81, "isotope": "43Ca", "quadrupole_coupling_size_MHz": 0.08, "highest_NQR_line_MHz": 0.016}, "Y": {"Vzz_1e21_V_per_m2": -0.42, "asymmetry": 0.78}, "Sc": {"Vzz_1e21_V_per_m2": -0.37, "asymmetry": 0.09, "Vzz_axis": "at 51° to its shortest bond (to Te)", "isotope": "45Sc", "quadrupole_coupling_size_MHz": 1.99, "highest_NQR_line_MHz": 0.427}, "Te1": {"Vzz_1e21_V_per_m2": 3.22, "asymmetry": 0.11}, "Te2": {"Vzz_1e21_V_per_m2": -3.54, "asymmetry": 0.04}}}, "ground_state": {"method": "r²SCAN+rVV10", "program": "dft", "energy_above_hull_meV_per_atom": 51, "magnetic_order": "none"}, "notes_on_the_results": {"notes": ["At Sc, a coarser mesh of k-points changes the gradient by 12%.", "At Ca1, Ca2, Y, Te1 and Te2, a coarser mesh of k-points may change the gradient by up to a quarter, or by 0.04 × 10²¹ V/m² where it is small.", "Where the asymmetry is near 1, Vzz's sign and axis say little."]}, "run_times": {"this_property": ["r²SCAN+rVV10 single point with electric field gradients, 2 runs (8 atoms): 21 s (864 k-points) and 38 s (1,760 k-points) on 16 vCPUs (AMD EPYC)."]}}